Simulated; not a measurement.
{"formula": "KFeP", "space_group": "P4/nmm", "property": "orbital make-up of the electronic states", "method": {"name": "r²SCAN+rVV10, with Löwdin's projections of the states", "program": "our DFT code", "known_error": "In our tests on 61 crystals, our DFT code and VASP agreed within 0.05 eV on a centre and 1 point on a share nine times in ten, but another choice of orbitals often changes a share by 10 to 60% of itself, and typically moves a centre by 0.1 eV, or by 0.3 for an early metal's d and 0.7 for a metal's p."}, "notes": ["Our DFT code projects the states on free atoms' orbitals, made orthogonal by Löwdin's method, and our own script averages over energy, so counts and shares are approximate.", "A shell's centre is the mean energy of the middle 80% of its filled states, over all its element's atoms, and its marks are the means around their 10% and 90% points. Its count includes its share of the bonds, so a formally empty shell has one too.", "Energies are from the Fermi level, and states are counted down to −12 eV, or −17 for K 3p and P 3p. A shell may have gaps between its marks, so its centre is a mean and needn't be a level. Weight in a distant band can pull a mark far out, and the centre too.", "Densities of states are of both spins, and are converged to about 5%, except beside narrow peaks and in dips. Those at the Fermi level are averaged over about 0.1 eV, so beside a steep edge they take in its tail.", "The empty d shell of K isn't projected on, though those of Ca, Sr and Ba are. So the other atoms' figures take in part of that weight, and can read up to about a fifth higher than they would beside one of those three.", "The rest of the states lies in shells that aren't named, such as most elements' outer s, or in no orbital, as between the atoms. Most metals' empty p shells aren't projected on, so their neighbours' counts and shares take in part of that weight.", "The remaining notes are on the crystal's structure and ground state.", "In square sheets of Fe in tetrahedra, r²SCAN gives moments that are too large, and often a gap. Real crystals with such sheets are mostly metals, with smaller moments or, as in FeSe and LiFeAs, no magnetic order.", "r²SCAN+rVV10 can give a metal moments that are too large, or that the real one lacks, and can choose the wrong order."], "caution": "The crystal's structure or ground state is in some doubt; see the notes after the results.", "values": {"filled_shells": {"K 3p": {"electrons_per_atom": 6.0, "centre_eV": -15.44, "lower_mark_eV": -15.6, "upper_mark_eV": -15.3}, "Fe 3d": {"electrons_per_atom": 6.7, "centre_eV": -3.16, "lower_mark_eV": -5.1, "upper_mark_eV": -1.0}, "P 3p": {"electrons_per_atom": 4.2, "centre_eV": -3.64, "lower_mark_eV": -5.5, "upper_mark_eV": -1.3}}, "states_at_the_fermi_level_per_eV_per_atom": 0.56, "mean_states_per_eV_per_atom_in_ranges_from_the_fermi_level": {"−1.5 to 0 eV": 0.53, "−0.3 to 0 eV": 0.33, "0 to 0.3 eV": 0.5, "0 to 1.5 eV": 0.78}, "shares_at_the_fermi_level_percent": {"Fe 3d": 66, "P 3p": 6, "the rest": 27}, "states_at_the_fermi_level_per_eV_per_atom_of_its_element": {"Fe 3d": 1.1, "P 3p": 0.11}}, "structure": {"origin_choice": 2, "cell": {"a": 3.837, "c": 10.659}, "sites": [["K", "2c", 0.25, 0.25, 0.2884], ["Fe", "2a", 0.75, 0.25, 0], ["P", "2c", 0.25, 0.25, 0.8798]], "relaxed_in": "r²SCAN+rVV10", "starting_structure": "a calculated one, made by putting other elements into a structure from the Materials Project or the Crystallography Open Database and relaxing it with the learned potential PET-OMat"}, "ground_state": {"method": "r²SCAN+rVV10", "program": "our DFT code", "energy_above_hull_meV_per_atom": 0, "magnetic_order": "antiferromagnetic"}, "notes_on_the_results": {"notes": ["Within 1.5 eV of the Fermi level the density of states, per eV and atom and averaged over about 0.1 eV, is highest (1.06) at +0.80 eV. Within 1.5 eV of the Fermi level it is lowest (0.18) at −0.40 eV.", "The remaining notes are on the crystal's structure and ground state.", "In its magnetic order, a distortion strains the crystal by up to 1.6% and shifts atoms by up to 0.03 Å, which is averaged out in the structure that is given."]}, "run_times": {"this_property": ["Our DFT code, r²SCAN+rVV10 single point with density of states (24 atoms, 112 k-points, 588-point k-mesh for the density of states, spin-polarised): 2.6 min on 16 vCPUs (Intel Xeon)."]}}